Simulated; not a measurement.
{"formula": "C12H22N4O10", "space_group": "P-1", "property": "effective masses", "method": {"name": "r²SCAN+rVV10 without spin–orbit coupling or phonons, as the bare bands' conductivity masses, averaged over each edge's carriers at 300 K", "program": "The DFT code and BoltzTraP2 26.3.1"}, "notes": ["A carrier's mass is the harmonic mean over directions.", "The distance to the next band is the least at one k-point, among the states within 0.1 eV of the edge.", "Values are capped at 50 mₑ. A heavier mass is only rough, and the interpolation's noise can make it far too light.", "Coordinates of k are in the reciprocal axes of the conventional cell.", "The remaining notes are on the crystal's structure and ground state.", "In a crystal of molecules, the gap in r²SCAN+rVV10 was typically 35 to 45% narrower than by G₀W₀ in our tests."], "caution": "Some of these results are doubtful; see the notes after them.", "values": {"electron_mass_mₑ": 9.4, "electron_masses_by_direction_mₑ": {"at 2° from b": 3.8, "at 23° from the normal to the bc plane": 26, "at 11° from [10−1]": "over 50"}, "electron_density_of_states_mass_mₑ": 10, "effective_density_of_conduction_states_at_300_K_per_cm3": 8.1e+20, "conduction_bottom_at": "near k = (0.26, −0.56, 0.22)", "distance_to_the_next_conduction_band_eV": 0.17, "hole_mass_mₑ": 4.7, "hole_masses_by_direction_mₑ": {"at 2° from b": 1.6, "at 11° from the normal to the bc plane": "over 50", "at 11° from c": "over 50"}, "hole_density_of_states_mass_mₑ": 9.1, "effective_density_of_valence_states_at_300_K_per_cm3": 6.9e+20, "valence_top_at": "zone-boundary point k = (0.5, −0.5, 0)", "distance_to_the_next_valence_band_eV": 0.15}, "structure": {"cell": {"a": 6.624, "b": 7.084, "c": 9.274, "alpha": 89.68, "beta": 101.58, "gamma": 108.93}, "sites": [["C", "2i", 0.0099, 0.1104, 0.0046], ["C", "2i", 0.0621, 0.7838, 0.5424], ["C", "2i", 0.0687, 0.7258, 0.4042], ["C", "2i", 0.2452, 0.244, 0.0722], ["C", "2i", 0.2617, 0.464, 0.0685], ["C", "2i", 0.2761, 0.3572, 0.5803], ["H", "2i", 0.0358, 0.8452, 0.1075], ["H", "2i", 0.1682, 0.7418, 0.929], ["H", "2i", 0.1913, 0.8607, 0.6337], ["H", "2i", 0.203, 0.7353, 0.3526], ["H", "2i", 0.1909, 0.4237, 0.7788], ["H", "2i", 0.2123, 0.2453, 0.3583], ["H", "2i", 0.3536, 0.2232, 0.0032], ["H", "2i", 0.3665, 0.013, 0.8451], ["H", "2i", 0.3905, 0.0976, 0.2158], ["H", "2i", 0.4518, 0.4129, 0.6126], ["H", "2i", 0.4351, 0.8048, 0.1895], ["O", "2i", 0.1341, 0.8673, 0.9076], ["O", "2i", 0.232, 0.532, 0.9419], ["O", "2i", 0.3146, 0.1983, 0.2179], ["O", "2i", 0.3021, 0.5639, 0.1875], ["O", "2i", 0.4775, 0.0523, 0.7852], ["N", "2i", 0.1437, 0.3613, 0.6698], ["N", "2i", 0.1542, 0.27, 0.4507]], "relaxed_in": "r²SCAN+rVV10", "starting_structure": "a measured one from the Crystallography Open Database"}, "ground_state": {"method": "r²SCAN+rVV10", "program": "dft", "energy_above_hull_meV_per_atom": 164, "magnetic_order": "none"}, "notes_on_the_results": {"notes": ["Electrons, whose edge lies at a point near k = (0.26, −0.56, 0.22): 3.78 mₑ at 2° from b, 25.7 at 23° from the normal to the bc plane and 65 at 11° from [10−1], with a harmonic mean of 9.42. Their density-of-states mass, with all bands and valleys, is 10.2 mₑ. At the edge's own wavevector, the next band lies 0.36 eV higher. Among the states within 0.1 eV of the edge, that vertical distance falls to about 0.17 eV.", "Holes, whose edge lies at the zone-boundary point k = (0.5, −0.5, 0): 1.62 mₑ at 2° from b, 85 at 11° from the normal to the bc plane and 220 at 11° from c, with a harmonic mean of 4.72. Their density-of-states mass, with all bands and valleys, is 9.10 mₑ. At the edge's own wavevector, the next band lies 0.26 eV lower. Among the states within 0.1 eV of the edge, that vertical distance falls to about 0.15 eV.", "HSE06 puts the conduction bottom near k = (0.27, −0.51, 0.25), so the electrons' masses may differ from these.", "HSE06 puts the valence top near k = (0.27, −0.51, 0.25), so the holes' masses may differ from these.", "The remaining notes are on the crystal's structure and ground state.", "Its volume ends 5% smaller than in the measured structure from which it began. The calculation leaves out thermal and zero-point expansion."], "on_the_method": {"known_error": "We have no test on crystals of molecules or on bands as narrow as its electrons' and holes', whose masses depend strongly on the functional, and whose real carriers often hop as small polarons."}}, "run_times": {"this_property": ["r²SCAN+rVV10 single point with band energies, 6 runs (48 atoms, 24 k-points): from 8 s (bands at 2 k-points) to 30 s (bands at 320 k-points) on 16 vCPUs (AMD EPYC), summing to 2.1 min.", "BoltzTraP2, band interpolation and Boltzmann transport (48 atoms, 6 bands, 605 irreducible k-points): 7 s on 4 vCPUs (AMD EPYC).", "Together these used 34 vCPU-minutes."]}}